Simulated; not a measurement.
{"formula": "Be3(AsO4)2·2H2O", "space_group": "C2/c", "property": "refractive index and optical absorption", "method": {"name": "r²SCAN by independent particles, moved to HSE06's gap, without excitons, local fields, phonons or spin–orbit coupling", "program": "dft", "known_error": "In our tests on 54 crystals with direct gaps over 1.2 eV, it missed the refractive index measured below the gap by 3% on average, while Abbe numbers were about a quarter too high, and absorption near the edge was often only half the measured."}, "notes": ["The onsets share the error of HSE06's gap. In our tests on 19 crystals other than halides to which it gave over 6 eV, HSE06 missed the measured gap, mostly an edge of absorption, by 0.65 eV on average, and was usually too narrow.", "The remaining notes are on the crystal's structure and ground state.", "The gap in r²SCAN is typically 20 to 30% too narrow, by our tests."], "values": {"refractive_index_at_long_wavelengths": 1.61, "electronic_permittivity": 2.59, "refractive_index_at_589_nm": 1.62, "refractive_index_at_589_nm_by_polarisation": {"at 45° from c": 1.61, "at 41° from a": 1.62, "along b": 1.63}, "birefringence_at_long_wavelengths": 0.018, "birefringence_at_589_nm": 0.018, "abbe_number": 68, "onset_of_direct_absorption_at_1_per_μm_eV": 6.94, "onset_above_band_gap_eV": 0.49, "onset_of_direct_absorption_at_10_per_μm_eV": 7.45, "direct_absorption_at_589_nm_per_μm": 0, "efficiency_of_an_ideal_solar_cell_0.5_μm_thick_by_direct_absorption_percent": 0.0}, "structure": {"cell": {"a": 16.351, "b": 4.655, "c": 9.877, "beta": 93.78}, "sites": [["Be", "4e", 0, 0.1916, 0.25], ["Be", "8f", 0.2472, 0.0543, 0.1611], ["H", "8f", 0.0647, 0.3983, 0.6909], ["H", "8f", 0.0935, 0.3316, 0.1052], ["As", "8f", 0.1545, 0.0522, 0.4018], ["O", "8f", 0.0479, 0.418, 0.1519], ["O", "8f", 0.0609, 0.0224, 0.8337], ["O", "8f", 0.1645, 0.0751, 0.0606], ["O", "8f", 0.1764, 0.4024, 0.3995], ["O", "8f", 0.2244, 0.1108, 0.8021]], "relaxed_in": "r²SCAN", "starting_structure": "a measured one from the Crystallography Open Database"}, "ground_state": {"method": "r²SCAN", "program": "dft", "energy_above_hull_meV_per_atom": 0, "magnetic_order": "none"}, "notes_on_the_results": {"notes": ["Every transition is moved up by 1.28 eV, which makes the least direct gap 6.45 eV, as in HSE06. That is also its band gap.", "The transition across r²SCAN's least direct gap, at Γ, is forbidden or nearly so: its Kane energy 2|p|²/m is under 0.01 eV. The first transition at that point whose mean Kane energy is 1 eV or more lies 0.47 eV higher.", "Direct absorption that is under 1 per μm, but can still matter in a thick piece, begins at the least direct gap of 6.45 eV.", "Some polarisation reaches 1 per μm at 6.92 eV, and at 7.06 eV all of them do, a spread of 0.14 eV. The first polarisation lies at 46° from a and the last at 25° from a, 71° apart.", "Up to 13 eV, the mean ε₂, smoothed, has peaks of 1.6 at 8.4 eV and 3.0 at 11.8 eV."]}, "run_times": {"this_property": ["HSE06 single point with band energies (38 atoms, 16 k-points, bands at 4 k-points): 21 s on 16 vCPUs (AMD EPYC).", "r²SCAN single point with independent-particle optics, 2 runs (38 atoms, 48 k-points): 13 s (1 k-point for the optics, 62 empty bands) and 4.2 min (92 empty bands) on 16 vCPUs (AMD EPYC).", "Together these used 77 vCPU-minutes."]}}